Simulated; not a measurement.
{"formula": "Y5Sn3", "space_group": "P6_3/mcm", "property": "an error bar on a formation energy", "method": {"name": "BEEF-vdW's ensemble, starting from the crystal as relaxed in r²SCAN", "program": "VASP 6.6.1", "settings": {"compare": "elements"}, "run_in": "BEEF-vdW", "as_run": ["Energies in BEEF-vdW, by VASP. Each spread is one standard deviation over its ensemble of functionals, with the structures and densities held.", "The crystal was relaxed again in BEEF-vdW, from its ground state's magnetic order, and its volume grew by 0.3% and it lost its moments."], "by_quantity": ["formation energy: BEEF-vdW, with its ensemble's spread"], "in_general": "The crystal, its elements and competing phases are relaxed in BEEF-vdW, which has an ensemble of variants (Wellendorff et al., 2012). All variants are GGAs with the same dispersion, so their spread misses shared errors. Of our 124 nonmagnetic compounds, 65% had a measured enthalpy within one spread. BEEF-vdW's formation enthalpies averaged 0.18 eV per atom too shallow for insulators, 0.12 for carbides, nitrides and borides, and about right for intermetallics. VASP gives the energies, their parts, forces and stresses, and ASE makes the ensemble's members from the parts. Our own scripts step the structures to their minima, take differences between phases, and work out the members' spread and shares."}, "notes": ["Energies in BEEF-vdW, by VASP. Each spread is one standard deviation over its ensemble of functionals, with the structures and densities held.", "It wasn't set against any competing phase.", "All the ensemble's functionals are GGAs, so its spread leaves out what a U or exact exchange would do to d or f electrons with moments. Our 124 test compounds had no moments."], "structure": {"cell": {"a": 8.956, "c": 6.595}, "sites": [["Y", "4d", "1/3", "2/3", 0], ["Y", "6g", 0.24, 0, 0.25], ["Sn", "6g", 0.6059, 0, 0.25]], "relaxed_in": "r²SCAN", "starting_structure": "a measured one from the Crystallography Open Database"}, "values": {"formation_energy_in_BEEF-vdW_in_eV_per_atom": -0.738, "spread_of_the_formation_energy_over_BEEF-vdW's_ensemble_in_eV_per_atom": 0.136}, "notes_on_the_results": {"notes": ["The crystal was relaxed again in BEEF-vdW, from its ground state's magnetic order, and its volume grew by 0.3% and it lost its moments.", "Formation energy: −0.738 eV per atom, with a spread of 0.136, from hcp Y (space group P6_3/mmc) and grey Sn (space group Fd-3m)."], "on_the_method": {"uncertainty_of_the_calculation": {"formation energy": "0.14 eV per atom"}}}, "run_times": {"this_calculation": ["VASP, BEEF-vdW single point, 4 runs (16 atoms): from 56 s (12 k-points, spin-polarised, light settings) to 8.5 min (150 k-points, spin-polarised) on 32 vCPUs, summing to 18 min.", "The learned potential PET-OMat, finite-difference Hessian to precondition DFT's relaxation (16 atoms): 10 s on 4 vCPUs (AMD EPYC).", "VASP, BEEF-vdW relaxation (16 atoms, 80 k-points, 4 steps): 7.2 min on 32 vCPUs (Intel Xeon).", "VASP, BEEF-vdW single point with its error ensemble (16 atoms, 150 k-points): 4.0 min on 32 vCPUs (AMD EPYC).", "VASP, BEEF-vdW single point with its error ensemble, 2 runs (2 atoms): 30 s (11×11×11 k-mesh) and 35 s (2,250 k-points) on 16 vCPUs.", "Together these used 16 vCPU-hours."]}}